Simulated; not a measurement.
{"formula": "C3H4EuN4O3", "space_group": "P2_1/c", "property": "relaxed structure and formation energy", "method": {"name": "r²SCAN+rVV10", "program": "dft", "known_error": "On molecular and organic crystals with hydrogen in our tests, none with a Hubbard U, it put 14 formation energies 0.1 eV per atom below their measured enthalpies, and made volumes 5% too small, on average. Its competing phases and elements may have used any of our builds. Put on one zero, their energies agreed within 0.13 meV per atom in nine of ten, but about one magnetic run in fifty ended in another state."}, "notes": ["The hull is built from a list of measured and predicted phases of these elements, in the same method. Most of those were relaxed by a learned potential and then loosely by DFT, which in a few left the potential's cell as it was.", "The formation energy leaves out zero-point energy, which matters with so much hydrogen, and in our tests those of compounds rich in N–H bonds lay 0.06 to 0.19 eV per atom below their measured enthalpies.", "An organic compound can lie far above the hull and still keep, since its bonds change only over high barriers.", "The groups are judged by their atoms' distances, and leave out bonds to metals.", "A label such as C1 counts that element's sites, in the structure's order.", "Our list of phases has no other structure of this formula, so none was compared.", "r²SCAN can make the volume of a compound of divalent Eu 5% too small.", "r²SCAN+rVV10 can choose the wrong magnetic order, or give one to a crystal that really has none."], "caution": "Some of these results are doubtful; see the notes after them.", "values": {"formation_energy_eV_per_atom": -0.889, "energy_above_hull_meV_per_atom": 79, "cohesive_energy_eV_per_atom": 5.06, "band_gap_eV": 0.63, "gap_is_direct": true, "least_direct_gap_eV": 0.63, "density_g_per_cm3": 2.87, "volume_Å3_per_atom": 11.44, "magnetic_order": "ferromagnetic", "kind_of_order_is_decided_in_this_method": false, "net_moment_μB_per_formula_unit": 7.0, "covalent_groups_of_non_metals_per_formula_unit": {"CNO": 2, "CH4N2O": 1}, "dimensions_of_bonding": 2, "is_polar": false, "nearest_neighbours_Å": {"N–H": 1.01, "C–N": 1.19, "C–O": 1.21, "Eu–O": 2.53}, "neighbours": {"Eu": "4 O at 2.53 to 2.67 Å and 4 N (1 at 2.61, 2 at 2.63 and 1 at 2.68 Å) [EuO₄N₄ square antiprism]", "C1 and C2": "1 N at 1.19 Å and 1 O at 1.21 Å (N–C–O 179 to 180°)", "C3": "1 O at 1.26 Å and 2 N at 1.34 Å", "O1 and O3": "1 C at 1.21 Å and 1 Eu at 2.65 to 2.67 Å", "O2": "1 C at 1.26 Å and 2 Eu at 2.53 and 2.54 Å", "N1 and N2": "1 C at 1.19 Å and 2 Eu at 2.61 to 2.68 Å", "N3 and N4": "2 H at 1.01 Å (118 to 119° apart) and 1 C at 1.34 Å", "H1": "1 N at 1.01 Å, facing 1 O at 2.00 Å (N–H···O 158°)", "H2": "1 N at 1.01 Å, facing 1 N at 2.32 Å (N–H···N 146°)", "H3 and H4": "1 N at 1.01 Å, facing 1 O at 2.07 to 2.08 Å (N–H···O 149 to 151°)"}, "shortest_distances_of_other_pairs_Å": {"Eu–Eu": 3.77}, "lowest_mixture_of_other_formulas": [{"formula": "C3H6N6", "space_group": "P2_1/c", "share_of_atoms": 0.667, "formation_energy_eV_per_atom": -0.23}, {"formula": "EuCO3", "space_group": "Pnma", "share_of_atoms": 0.333, "formation_energy_eV_per_atom": -2.442, "structure_is_from": "the Materials Project"}], "energy_above_that_mixture_meV_per_atom": 79}, "structure": {"cell": {"a": 7.723, "b": 6.994, "c": 12.868, "beta": 99.23}, "sites": [["Eu", "4e", 0.0071, 0.223, 0.1957], ["C", "4e", 0.1575, 0.6322, 0.0748], ["C", "4e", 0.1809, 0.13, 0.9605], ["C", "4e", 0.3861, 0.5531, 0.7883], ["O", "4e", 0.1775, 0.7131, 0.9946], ["O", "4e", 0.2212, 0.5339, 0.7705], ["O", "4e", 0.2144, 0.1601, 0.0542], ["N", "4e", 0.1401, 0.5518, 0.1538], ["N", "4e", 0.1489, 0.0998, 0.8687], ["N", "4e", 0.4691, 0.5903, 0.8862], ["N", "4e", 0.4815, 0.538, 0.7105], ["H", "4e", 0.3924, 0.6257, 0.94], ["H", "4e", 0.3859, 0.0301, 0.7747], ["H", "4e", 0.4045, 0.1338, 0.6016], ["H", "4e", 0.417, 0.005, 0.1399]], "relaxed_in": "r²SCAN+rVV10", "before_relaxation": {"source": "a calculated one from the Open Quantum Materials Database", "space_group": "P2_1/c", "cell": {"a": 7.562, "b": 6.631, "c": 12.78, "beta": 99.27}, "sites": [["Eu", "4e", 0.0049, 0.2301, 0.1923], ["C", "4e", 0.1612, 0.6368, 0.0766], ["C", "4e", 0.1842, 0.1365, 0.9598], ["C", "4e", 0.3813, 0.5445, 0.7876], ["O", "4e", 0.1779, 0.7078, 0.9907], ["O", "4e", 0.2113, 0.5225, 0.77], ["O", "4e", 0.2139, 0.174, 0.0547], ["N", "4e", 0.1476, 0.5652, 0.1607], ["N", "4e", 0.1557, 0.0992, 0.8673], ["N", "4e", 0.4653, 0.579, 0.8869], ["N", "4e", 0.4761, 0.5356, 0.7076], ["H", "4e", 0.3844, 0.6182, 0.9404], ["H", "4e", 0.3871, 0.0288, 0.7789], ["H", "4e", 0.405, 0.1268, 0.5999], ["H", "4e", 0.4074, 0.0125, 0.1368]]}}, "notes_on_the_results": {"notes": ["DFT reaches this structure both by itself and after a learned potential has taken the relaxation's first steps. No distortion of lower symmetry was looked for, except any that an order of spins or orbitals brings, so the crystal may be unstable against one.", "Through its 4 O and 4 N, Eu shares faces with 2 Eu. That count leaves out C.", "The strongest bonds, judged by their lengths, form layers, and the shortest contact between those is O–H at 2.08 Å. Between atoms other than H it is O–N at 3.00 Å.", "The formation energy is relative to distorted bcc Eu (antiferromagnetic in r²SCAN+rVV10), graphite, O₂ molecules, N₂ molecules and H₂ molecules.", "The magnetic order is undecided, since the lowest states are too close to rank with confidence.", "The band gap is direct, at Γ. Both edges of the gap belong to the majority spin. The valence bands are as high at the zone-boundary point k = (0.5, 0, 0), to within 0.01 eV. r²SCAN puts europium's filled 4f states too high, so the real gap may be much wider than r²SCAN's. Here k is in the reciprocal axes of the conventional cell."]}, "run_times": {"relaxation_and_ground_state": ["The learned potential PET-OMat, first guess at the structure, which DFT may not use (60 atoms): 18 s on 4 vCPUs (AMD EPYC).", "r²SCAN+rVV10 single point, 21 runs (spin-polarised): from 20 s (60 atoms, 18 k-points) to 56 s (120 atoms, 25 k-points, light settings) on 16 vCPUs (AMD EPYC), summing to 13 min.", "r²SCAN+rVV10 relaxation, 6 runs (spin-polarised): from 42 s (60 atoms, 60 k-points, 2 steps) to 2.2 min (60 atoms, 64 k-points, 3 steps) on 16 vCPUs (AMD EPYC), summing to 8.0 min.", "r²SCAN+rVV10 single point with band energies, 2 runs (60 atoms, 64 k-points, spin-polarised): 69 s (bands at 20 k-points) and 1.9 min (bands at 71 k-points) on 16 vCPUs (AMD EPYC).", "Together these used 6.5 vCPU-hours."]}}